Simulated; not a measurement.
{"formula": "CdP2", "space_group": "Pna2_1", "property": "core-level binding energy in X-ray photoemission", "of": {"line": "P 2p3/2"}, "method": {"name": "HSE06 without the valence electrons' spin–orbit coupling, with a core electron taken out of one atom in a supercell of 48 atoms, and the valence electrons relaxed (ΔSCF)", "program": "dft", "known_error": "In our tests without moments, this calculation in HSE06 missed 25 measured lines of B to Ti by 0.45 eV on average, mostly on the low side."}, "notes": ["The hole leaves the supercell charged. The DFT code adds 0.23 eV for its periodic images, with the electrons' permittivity of 8.4 to 9.1 that it gives in r²SCAN.", "Counted from the valence band's top, an energy tells as much of that top as of the atom's charge, and a spectrum that is counted from the Fermi level would lie higher.", "The sites of P are numbered as the structure lists them, and a value without a site is the mean over its atoms.", "The energies are the calculation's own, with no measured line to set their scale. In the supercell, the DFT code's search for a lower state of the electrons was off. Satellites, vibrations and surfaces are left out.", "The remaining notes are on the crystal's structure and ground state.", "The gap in r²SCAN is typically 20 to 30% too narrow, by our tests."], "structure": {"cell": {"a": 9.931, "b": 5.434, "c": 5.202}, "sites": [["Cd", "4a", 0.1522, 0.1009, 0], ["P", "4a", 0.0065, 0.726, 0.1489], ["P", "4a", 0.12, 0.4409, 0.3456]], "relaxed_in": "r²SCAN", "starting_structure": "a measured one from the Crystallography Open Database"}, "values": {"binding_energy_from_the_valence_band_top_eV": 128.49, "binding_energy_from_the_valence_band_top_by_site_eV": {"P1": 128.43, "P2": 128.55}, "counted_from": "the valence band's top"}, "ground_state": {"method": "r²SCAN", "program": "dft", "energy_above_hull_meV_per_atom": 0, "magnetic_order": "none"}, "notes_on_the_results": {"notes": ["The same calculation in plain r²SCAN gives a mean of 130.57 eV. Part of that difference is the core's own, and alike in all of the element's crystals."]}, "run_times": {"this_property": ["HSE06 single point (12 atoms, 32 k-points): 21 s on 16 vCPUs (AMD EPYC).", "r²SCAN DFPT permittivity and Born charges with their ground state (12 atoms, 64 k-points, 64-point k-mesh for the density and further k-points of its own for the field's response): 42 s on 16 vCPUs (AMD EPYC).", "pydefect, image-charge correction: 2 s on 4 vCPUs (AMD EPYC).", "HSE06 ΔSCF core-level binding energy from a ground state and a spin-polarised core-hole run, 2 runs (48 atoms, 2×2×2 k-mesh): 15 to 28 min each on 32 vCPUs.", "r²SCAN single point (12 atoms, 32 k-points): 7 s on 4 vCPUs (AMD EPYC).", "r²SCAN ΔSCF core-level binding energy from a ground state and a spin-polarised core-hole run, 2 runs (48 atoms, 2×2×2 k-mesh): 43 to 69 s each on 16 vCPUs (AMD EPYC).", "Together these used 24 vCPU-hours."]}}